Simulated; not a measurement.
{"formula": "NaGaSeS", "space_group": "Cc", "property": "effective masses", "method": {"name": "r²SCAN+rVV10 without spin–orbit coupling or phonons, as the bare bands' conductivity masses, averaged over each edge's carriers at 300 K", "program": "The DFT code and BoltzTraP2 26.3.1", "known_error": "In our tests against HSE06 with spin–orbit coupling, r²SCAN's mean masses were 8% off for the electrons of 12 semiconductors and 13% off for the holes of nine, which were mostly too light."}, "notes": ["A carrier's mass is the harmonic mean over directions.", "The distance to the next band is the least at one k-point, among the states within 0.1 eV of the edge.", "The remaining notes are on the crystal's structure and ground state.", "The gap in r²SCAN+rVV10 is typically 20 to 30% too narrow, by our tests."], "caution": "The crystal's structure or ground state is in some doubt; see the notes after the results.", "values": {"electron_mass_mₑ": 0.28, "electron_masses_by_direction_mₑ": {"along b": 0.26, "at 12° from the normal to the bc plane": 0.28, "at 12° from c": 0.29}, "electron_density_of_states_mass_mₑ": 0.27, "effective_density_of_conduction_states_at_300_K_per_cm3": 3.5e+18, "conduction_bottom_at": "Γ", "distance_to_the_next_conduction_band_eV": 1.06, "hole_mass_mₑ": 0.74, "hole_masses_by_direction_mₑ": {"at 5° from the normal to the ab plane": 0.43, "along b": 0.98, "at 5° from a": 1.4}, "hole_density_of_states_mass_mₑ": 0.78, "effective_density_of_valence_states_at_300_K_per_cm3": 1.7e+19, "valence_top_at": "Γ", "distance_to_the_next_valence_band_eV": 0.37}, "structure": {"cell": {"a": 8.824, "b": 9.559, "c": 6.17, "beta": 133.45}, "sites": [["Na", "4a", 0, 0.1319, 0], ["Ga", "4a", -0.0178, 0.3811, 0.4254], ["Se", "4a", 0.1208, 0.155, 0.6568], ["S", "4a", 0.0728, 0.4094, 0.161]], "relaxed_in": "r²SCAN+rVV10", "starting_structure": "a calculated one, made by putting other elements into a structure from the Materials Project or the Crystallography Open Database and relaxing it with the learned potential PET-OMat"}, "ground_state": {"method": "r²SCAN+rVV10", "program": "dft", "energy_above_hull_meV_per_atom": 5, "magnetic_order": "none"}, "notes_on_the_results": {"notes": ["The remaining notes are on the crystal's structure and ground state.", "The crystal's relaxation moved far from the starting structure."]}, "run_times": {"this_property": ["r²SCAN+rVV10 single point with band energies, 5 runs (8 atoms, 48 k-points): from 10 s (bands at 92 k-points) to 21 s (bands at 320 k-points) on 16 vCPUs (Intel Xeon), summing to 75 s.", "BoltzTraP2, band interpolation and Boltzmann transport (8 atoms, 3 bands, 371 irreducible k-points): 7 s on 4 vCPUs (AMD EPYC).", "Together these used 20 vCPU-minutes."]}}